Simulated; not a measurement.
{"film": "amorphous In–Zn oxide (In:Zn = 1:3)", "defect": "an oxygen vacancy", "method": "Plane-wave PAW DFT in VASP 6.6.1, with the potentials In_d, Ga_d_GW, Zn, O and H, at 450 eV, in a periodic amorphous cell of about 72 metal atoms, made self-consistent at the one k-point (¼, ¼, ¼). Each run begins with a rough one in PBEsol, which in a charged cell gives a BRMIX warning, as it starts from neutral atoms. Every run is a single point at a structure that r²SCAN relaxed in our DFT code, in a cell that a learned potential had quenched. A defect's structure is a minimum from a search about one site. It needn't be the lowest there, nor its charge the stable one. The cell has one defect for about 100 O, and a uniform background cancels any charge. Its O are matched to the perfect film's by the least movement, which also names any vacant site, and a distance from the defect is from the nearest of that site and its H. The O K edge is the absorption of X-rays by one O's 1s electron, in the dipole approximation, as the mean of three polarisations. The cell is made self-consistent, without spin, with a whole 1s electron or half of one taken from that O and from the cell, in the meta-GGA r²SCAN or LAK. With that density held, the empty levels are found at four special k-points. A line's energy is its level, plus the cost in total energy of the whole hole in the same functional, plus one constant for each method, which puts crystalline ZnO's highest peak at 537.6 eV, the median of seven published spectra, which span 1.1 eV. Lines are Gaussians, 1 eV wide at half height, and there are no vibrations or excitations of a second electron. Everything is for 528 to 548 eV. The edge is where the cross-section first reaches 0.25 Mb, the mean energy is weighted by it, and a peak is a maximum that stands out by 3% of the highest. An initial-state shift is the depth of r²SCAN's 1s level with no hole, less the mean in the perfect cell. For that, the levels of the half of the atoms that lie furthest from the defect are aligned with the perfect cell's. The O is the hydroxyl's, or at a vacancy the one within 4 Å whose level the vacancy changes most, up or down. It's compared with the O at the same site of the perfect film. A film's spectrum would be the mean over all its O. In, Ga and Zn count as bonded to O within 2.65, 2.35 and 2.5 Å, and to H within 2.45, 2.2 and 2.25, and H to O within 1.3.", "film's_making": "The film is modelled by 7 cubic, periodic and stoichiometric cells of 153 atoms, with no surface and no hydrogen of their own. A learned potential cooled each from a melt, at 30 K/ps from 1,900 to 700 K, at no pressure. Most compositions were cooled more slowly, but those like this one then tend to crystallise. 3 more of this film's cells were dropped for beginning to crystallise. r²SCAN relaxed the cells to zero pressure, though a cube keeps a shear stress of about 1 GPa, and aged them: it put a vacancy (neutral, and +2) or a proton at each O, or a hydride beside each metal atom, relaxed, undid that and relaxed again, and kept any form that was over 0.04 eV lower with no O–O or metal–metal bond. A wider search can still find lower ones. A sputtered or ALD film isn't made so, and its structure may differ.", "known_errors": "At three sites in r²SCAN with a whole hole, a 3×3×3 mesh in place of the four k-points changed the cross-section by 1% on average, and moved the edge and peaks by at most 0.1 eV, though a faint peak can come or go. No larger cell was tried, and no second code has repeated a spectrum.", "lab_check": "Six measured peaks of crystalline β-Ga₂O₃, In₂O₃ and Mg(OH)₂ were compared with our nearest ones. On the scale that we had fixed beforehand, from the highest peaks of ZnO and MgO, r²SCAN's with a whole hole were 1.0 eV off on average, or 30% of the peaks' spacing, which misses our bar of 15%. That matched different peaks of MgO, so after seeing the spectra we set the scale here on ZnO alone. On it the miss is 0.5 eV (15%) with a whole hole in either functional, which is no fresh test. Half a hole does as well on the oxides, but gives no separate first peak in the hydroxide. The heights weren't checked, and we found no measured spectrum of a film like these or of a defect.", "series": "O K edges: oxygen vacancies in amorphous In–Zn oxide (In:Zn = 1:3)", "cell": {"name": "cell 6, site 104", "atoms_with_no_defect": "In18 Zn54 O81", "side_Å": 12.46, "film's_density_g/cm³": 6.03}, "charge": "0", "metals_about_the_vacant_site_in_the_perfect_film": "Zn4", "atoms_within_4_Å_of_the_defect_or_described_below,_by_their_numbers_in_this_cell,_xyz_in_Å": "the vacant site: 0.00 0.00 0.00; Zn 49: 0.28 0.92 0.64; Zn 44: -1.15 -0.72 -0.64; Zn 62: -0.67 -1.76 1.75; O 106: 2.38 0.81 0.80; O 125: -0.38 2.65 -0.45; O 101: -2.76 0.29 -0.07; O 116: 0.16 1.31 2.60; O 102: 2.13 -0.89 -1.80; O 84: 0.10 -2.94 0.37; Zn 71: 2.66 0.92 -1.11; Zn 33: 1.59 -2.43 -0.86; O 139: -1.81 -2.28 -1.62; O 80: -2.08 -0.63 2.57; Zn 55: -0.01 2.32 -2.46; In 2: -2.47 2.46 -0.38; O 105: 0.92 -1.79 2.87; Zn 18: 0.98 -0.67 -3.40; O 98: 1.95 2.07 -2.46; Zn 63: 3.42 -0.97 1.41; In 10: 1.57 0.04 3.56; O 100: -0.27 0.82 -3.84; Zn 41: -3.63 -0.73 1.35; O 128: 2.85 -2.66 0.69", "about_this_form": ["In r²SCAN this form's highest filled level lies over the conduction edge or within 0.3 eV of it, so in a larger cell the band may take its electrons.", "The film doesn't go back once this defect is undone, so its changes include a lasting rearrangement."], "O": "atom 100", "is": "the most changed O within 4 Å", "neighbours_(and_how_many_O_each_metal_has)": "Zn at 1.94 Å (4 O), Zn at 1.99 Å (4 O), Zn at 2.06 Å (4 O), Zn at 2.07 Å (4 O)", "from_the_defect_Å": 3.94, "in_the_perfect_film": "Zn at 1.94 Å (4 O), Zn at 1.95 Å (4 O), Zn at 1.98 Å (4 O), Zn at 2.10 Å (4 O)", "moved_from_there_Å": 0.34, "initial-state_shift_in_r²SCAN_eV": 0.25, "of_which_the_change_from_the_perfect_film_eV": 0.53, "absorption_in_the_perfect_film": {"cross-section_in_Mb_at_every_0.5_eV_from_528_eV": {"r²SCAN, whole hole": "0.00 0.00 0.00 0.00 0.00 0.02 0.06 0.15 0.27 0.41 0.54 0.67 0.73 0.79 0.90 0.84 0.82 1.00 1.05 0.90 0.75 0.68 0.67 0.62 0.60 0.61 0.58 0.56 0.52 0.50 0.50 0.51 0.44 0.35 0.29 0.29 0.28 0.27 0.29 0.29 0.27", "r²SCAN, half a hole": "0.00 0.00 0.00 0.01 0.03 0.07 0.13 0.22 0.32 0.40 0.52 0.61 0.67 0.80 0.83 0.74 0.88 1.12 1.18 1.10 0.96 0.88 0.81 0.78 0.81 0.78 0.74 0.70 0.67 0.69 0.71 0.66 0.52 0.40 0.37 0.35 0.34 0.35 0.35 0.32 0.31", "LAK, whole hole": "0.00 0.00 0.00 0.00 0.01 0.03 0.07 0.16 0.28 0.42 0.55 0.66 0.70 0.78 0.89 0.82 0.81 0.98 0.99 0.84 0.73 0.67 0.64 0.59 0.59 0.59 0.55 0.53 0.50 0.48 0.49 0.49 0.43 0.34 0.29 0.28 0.27 0.26 0.28 0.29 0.26"}, "peaks_in_eV_(and_Mb)": {"r²SCAN, whole hole": "535.1 (0.90), 536.8 (1.07)", "r²SCAN, half a hole": "534.8 (0.85), 536.9 (1.18), 542.9 (0.71)", "LAK, whole hole": "535.0 (0.89), 536.7 (1.02)"}, "edge_eV": {"r²SCAN, whole hole": 531.94, "r²SCAN, half a hole": 531.65, "LAK, whole hole": 531.88}, "mean_energy_eV": {"r²SCAN, whole hole": 538.65, "r²SCAN, half a hole": 538.94, "LAK, whole hole": 538.6}}, "absorption_with_the_defect": {"cross-section_in_Mb_at_every_0.5_eV_from_528_eV": {"r²SCAN, whole hole": "0.00 0.00 0.00 0.00 0.00 0.01 0.05 0.14 0.34 0.59 0.74 0.79 0.87 0.94 0.93 0.94 0.93 0.95 0.92 0.72 0.57 0.55 0.58 0.55 0.52 0.52 0.45 0.40 0.39 0.39 0.39 0.37 0.37 0.38 0.40 0.40 0.41 0.41 0.38 0.40 0.38", "r²SCAN, half a hole": "0.00 0.00 0.00 0.00 0.02 0.04 0.11 0.26 0.45 0.57 0.63 0.70 0.85 0.99 1.03 1.01 1.09 1.18 1.11 0.88 0.77 0.77 0.74 0.70 0.71 0.63 0.53 0.49 0.48 0.49 0.48 0.47 0.45 0.45 0.46 0.48 0.48 0.46 0.47 0.45 0.37", "LAK, whole hole": "0.00 0.00 0.00 0.00 0.00 0.02 0.06 0.16 0.38 0.61 0.74 0.78 0.87 0.93 0.91 0.92 0.89 0.90 0.87 0.68 0.54 0.53 0.56 0.53 0.51 0.50 0.43 0.38 0.37 0.37 0.38 0.36 0.36 0.37 0.39 0.39 0.40 0.39 0.37 0.38 0.36"}, "peaks_in_eV_(and_Mb)": {"r²SCAN, whole hole": "536.7 (0.95), 539.0 (0.58), 546.2 (0.41)", "r²SCAN, half a hole": "536.6 (1.19)", "LAK, whole hole": "534.5 (0.93), 539.0 (0.56), 546.1 (0.40)"}, "edge_eV": {"r²SCAN, whole hole": 531.8, "r²SCAN, half a hole": 531.47, "LAK, whole hole": 531.73}, "mean_energy_eV": {"r²SCAN, whole hole": 538.54, "r²SCAN, half a hole": 538.69, "LAK, whole hole": 538.47}}, "change_from_the_perfect_film_eV": {"edge": {"r²SCAN, whole hole": -0.14, "r²SCAN, half a hole": -0.18, "LAK, whole hole": -0.15}, "mean energy": {"r²SCAN, whole hole": -0.11, "r²SCAN, half a hole": -0.25, "LAK, whole hole": -0.13}}, "run_times": ["r²SCAN ground state, with core levels and field gradients, in VASP, 2 runs (152 to 153 atoms): 536 to 662 s each on 16 vCPUs (AMD EPYC, Intel Xeon).", "r²SCAN single point with a core hole, and its absorption at that density, in VASP, 2 runs (152 to 153 atoms): 1,301 to 1,484 s each on 16 vCPUs (Intel Xeon).", "r²SCAN single point with half a core hole, and its absorption at that density, in VASP, 2 runs (152 to 153 atoms): 1,525 to 1,697 s each on 16 vCPUs (AMD EPYC, Intel Xeon).", "LAK single point with a core hole, and its absorption at that density, in VASP, 2 runs (152 to 153 atoms): 1,645 to 2,212 s each on 16 vCPUs (AMD EPYC).", "LAK ground state, with core levels and field gradients, in VASP, 2 runs (152 to 153 atoms): 778 to 790 s each on 16 vCPUs (AMD EPYC, Intel Xeon)."]}